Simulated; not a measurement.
{"formula": "ZrTaNb", "space_group": "I4mm", "property": "electric field gradients and quadrupole couplings", "method": {"name": "r²SCAN", "program": "dft", "known_error": "In our tests on 74 crystals, 83 quadrupole couplings of various elements lay typically 10% from the measured ones, and within 25% four times in five, though small ones can be far off."}, "notes": ["The gradients are for atoms at rest. Vzz is the tensor's principal value of largest size. A coupling is the size of eQVzz/h, for the isotope's tabulated quadrupole moment Q (Stone, IAEA, INDC(NDS)-0833, 2021).", "Spin–orbit coupling is left out, which can move the gradients at and beside Ta. In our tests it moved some heavy elements' by next to nothing, and Bi's in Bi₂Se₃ by over half."], "caution": "Some of these results are doubtful; see the notes after them.", "structure": {"cell": {"a": 3.383, "c": 10.345}, "sites": [["Zr", "2a", 0, 0, 0], ["Ta", "2a", 0, 0, 0.3157], ["Nb", "2a", 0, 0, 0.6798]], "relaxed_in": "r²SCAN", "starting_structure": "a calculated one from the Alexandria database"}, "values": {"sites": {"Zr": {"Vzz_1e21_V_per_m2": -8.38, "asymmetry": 0.0, "isotope": "91Zr", "quadrupole_coupling_size_MHz": 35.7, "highest_NQR_line_MHz": 10.7}, "Ta": {"Vzz_1e21_V_per_m2": 14.3, "asymmetry": 0.0, "isotope": "181Ta", "quadrupole_coupling_size_MHz": 1094, "highest_NQR_line_MHz": 234}, "Nb": {"Vzz_1e21_V_per_m2": 5.69, "asymmetry": 0.0, "Vzz_axis": "along c", "isotope": "93Nb", "quadrupole_coupling_size_MHz": 44.0, "highest_NQR_line_MHz": 7.34}}}, "ground_state": {"method": "r²SCAN", "program": "dft", "energy_above_hull_meV_per_atom": 86, "magnetic_order": "none"}, "notes_on_the_results": {"notes": ["By Löwdin's projections, Nb's d orbitals hold 4.48 electrons, and dxy + dx²−y² − (dxz + dyz)/2 − dz² is +0.06, with z along the axis of Vzz. These counts move charge from anions to cations, so they compare only between sites with like neighbours, and to about 0.03 electron. A positive imbalance makes Vzz more positive, but uneven p orbitals, which aren't counted, often outweigh it.", "At Zr and Ta, a coarser mesh of k-points may change the gradient by up to a quarter, or by 0.04 × 10²¹ V/m² where it is small."]}, "run_times": {"this_property": ["r²SCAN single point with electric field gradients (3 atoms, 18,432 k-points): 19 s on 16 vCPUs (AMD EPYC).", "r²SCAN single point with electric field gradients (3 atoms, 6,912 k-points): 22 s on 4 vCPUs (AMD EPYC).", "r²SCAN single point (3 atoms, 4,000 k-points): 20 s on 4 vCPUs (AMD EPYC).", "Together these used 7.9 vCPU-minutes."]}}